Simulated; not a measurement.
{"formula": "Cu2CdGeTe3Se", "space_group": "Cm", "property": "Seebeck coefficient against doping and temperature", "of": {"carriers": "holes"}, "method": {"name": "Boltzmann equation at a constant relaxation time, on r²SCAN's bands with spin–orbit coupling and without rVV10", "program": "The DFT code and BoltzTraP2 26.3.1", "known_error": "In our tests on six undoped semimetals at 300 K, it had the wrong sign in four, and missed the measured coefficients by 9 to 177 μV/K. In later tests with the DFT code on ScAs and WSi₂, whose bands overlap by over 1 eV, it had the right signs, and missed their small coefficients by up to 7 μV/K. In our tests on 18 doped crystals with gaps under 1 eV in r²SCAN, it missed 76 measured coefficients by 24 μV/K in the median, and nine in ten by under 100."}, "notes": ["BoltzTraP2 interpolated the bands from 392 k-points that symmetry leaves distinct, and misses further points near the edges by about 3 meV.", "The undoped values hang on the gap, and the coefficient above all on the assumption that electrons and holes have the same relaxation time.", "Each mass is that of one parabolic band with as many holes and the same conductivity or Seebeck coefficient. Those are of the holes alone, and count the undoped crystal's own among them.", "The values without an axis are for grains of all orientations side by side. In so low a symmetry the axes are the conductivity's principal ones, which are found anew at each doping and temperature.", "While one sign of carrier conducts, the coefficient depends on how the relaxation time changes with energy, and not on its length. The second set of values has scattering in proportion to the density of states, which in doped crystals missed measurements by more, nearly always falling short, and sometimes had the wrong sign.", "Doping only moves the Fermi level in the static crystal's bands, which is crude at 10²¹ per cm³. Phonon drag and polarons are left out, and whether the crystal can be so doped or so heated isn't calculated.", "The remaining notes are on the crystal's structure and ground state.", "r²SCAN+rVV10 puts Cu's and Ag's filled d levels too high, so such a compound's gap is typically 0.6 to 1.1 eV too narrow, and can close.", "With spin–orbit coupling a gap in r²SCAN+rVV10 is usually too narrow, so it needn't be nearer the real one than the gap without."], "caution": "Some of these results are doubtful; see the notes after them.", "structure": {"cell": {"a": 8.552, "b": 8.569, "c": 7.204, "beta": 125.82}, "sites": [["Cu", "4b", 0, 0.2371, 0], ["Cd", "2a", 0.4844, 0, 0.4763], ["Ge", "2a", 0.0068, 0, 0.4819], ["Te", "2a", 0.628, 0, 0.2081], ["Te", "4b", 0.1345, 0.2369, 0.7635], ["Se", "2a", 0.0988, 0, 0.2198]], "relaxed_in": "r²SCAN+rVV10", "starting_structure": "a calculated one from the Open Quantum Materials Database"}, "values": {"net_doping_per_cm3": [1e+18, 1e+19, 1e+20, 1e+21], "seebeck_coefficient_microvolt_per_K": {"300 K": [-2, 163, 96, 39], "600 K": [-37, 36, 161, 78], "900 K": [-36, -8, 161, 113]}, "seebeck_coefficient_with_scattering_by_density_of_states_microvolt_per_K": {"300 K": [-95, -5, 43, 2], "600 K": [-94, -87, 34, 9], "900 K": [-78, -78, -28, 18]}, "seebeck_coefficient_by_axis_microvolt_per_K": {"best conducting": {"300 K": [59, 172, 86, 36], "600 K": [-13, 72, 152, 74], "900 K": [-28, 7, 166, 108]}, "second": {"300 K": [-35, 161, 106, 40], "600 K": [-32, 24, 170, 78], "900 K": [-16, 6, 161, 111]}, "third": {"300 K": [-66, 145, 105, 42], "600 K": [-75, -6, 168, 85], "900 K": [-68, -42, 154, 122]}}, "conductivity_over_relaxation_time_1e18_per_ohm_m_s": {"300 K": [0.44, 0.7, 5.0, 36], "600 K": [1.7, 1.6, 4.8, 35], "900 K": [3.7, 3.6, 5.2, 34]}, "conductivity_over_relaxation_time_by_axis_1e18_per_ohm_m_s": {"best conducting": {"300 K": [0.58, 1.1, 7.2, 45], "600 K": [2.0, 2.1, 6.6, 43], "900 K": [4.3, 4.3, 6.8, 41]}, "second": {"300 K": [0.38, 0.51, 4.2, 35], "600 K": [1.5, 1.5, 4.2, 34], "900 K": [3.4, 3.3, 4.8, 32]}, "third": {"300 K": [0.37, 0.45, 3.5, 30], "600 K": [1.5, 1.4, 3.5, 29], "900 K": [3.3, 3.2, 4.1, 28]}}, "undoped_seebeck_coefficient_microvolt_per_K": {"300 K": -38, "600 K": -45, "900 K": -39}, "undoped_seebeck_coefficient_with_scattering_by_density_of_states_microvolt_per_K": {"300 K": -101, "600 K": -94, "900 K": -78}, "undoped_seebeck_coefficient_by_axis_microvolt_per_K": {"best conducting": {"300 K": 15, "600 K": -24, "900 K": -32}, "second": {"300 K": -58, "600 K": -38, "900 K": -18}, "third": {"300 K": -95, "600 K": -81, "900 K": -71}}, "undoped_conductivity_over_relaxation_time_1e18_per_ohm_m_s": {"300 K": 0.46, "600 K": 1.7, "900 K": 3.7}, "undoped_conductivity_over_relaxation_time_by_axis_1e18_per_ohm_m_s": {"best conducting": {"300 K": 0.57, "600 K": 2.0, "900 K": 4.3}, "second": {"300 K": 0.4, "600 K": 1.6, "900 K": 3.4}, "third": {"300 K": 0.4, "600 K": 1.5, "900 K": 3.3}}, "undoped_carriers_of_each_sign_per_cm3": {"300 K": 2.4e+18, "600 K": 1.1e+19, "900 K": 2.8e+19}, "fermi_level_below_the_valence_band_top_eV": {"300 K": [-0.02, 0.02, 0.13, 0.38], "600 K": [-0.04, -0.02, 0.1, 0.37], "900 K": [-0.07, -0.05, 0.05, 0.34]}, "conductivity_mass_in_electron_masses": {"300 K": [0.44, 0.47, 0.57, 0.77], "600 K": [0.55, 0.56, 0.61, 0.79], "900 K": [0.64, 0.64, 0.66, 0.84]}, "seebeck_mass_in_electron_masses": {"300 K": [0.5, 0.55, 0.74, 1.3], "600 K": [0.71, 0.72, 0.82, 1.4], "900 K": [0.9, 0.9, 0.96, 1.4]}, "highest_power_factor_over_relaxation_time_1e10_W_per_m_K2_s": {"300 K": 5.5, "600 K": 22, "900 K": 43}, "doping_at_that_power_factor_per_cm3": {"300 K": 1e+21, "600 K": 1e+21, "900 K": 1e+21}, "seebeck_coefficient_at_that_power_factor_microvolt_per_K": {"300 K": 39, "600 K": 78, "900 K": 113}, "with_a_coefficient_of_at_least_100_microvolt_per_K": {"highest_power_factor_over_relaxation_time_1e10_W_per_m_K2_s": {"300 K": 4.6, "600 K": 18}, "doping_at_that_power_factor_per_cm3": {"300 K": 9e+19, "600 K": 4e+20}, "seebeck_coefficient_at_that_power_factor_microvolt_per_K": {"300 K": 101, "600 K": 101}}, "gap_of_these_bands_eV": 0.02}, "ground_state": {"method": "r²SCAN+rVV10", "program": "dft", "energy_above_hull_meV_per_atom": 25, "magnetic_order": "none"}, "notes_on_the_results": {"notes": ["The undoped crystal's own electrons and holes change the coefficient by 10 μV/K or more up to 10¹⁹ per cm³ at 300 K, up to 10²⁰ at 600 K and up to 10²⁰ at 900 K, and the second set's often at heavier doping and lower temperature too. Those values, of which some even have their sign reversed, hang on the gap, and on giving electrons and holes the same relaxation time. r²SCAN usually makes a gap too narrow. HSE06 gives these bands a gap of 0.52 eV.", "The bands have a gap of 0.02 eV, against a gap of 0.13 eV without spin–orbit coupling. A narrow gap or an overlap can change much with the method, and these results with it.", "Within 0.3 eV of their top, the valence bands have maxima at a point near k = (0.01, 0.04, −0.02) (one valley, in one spin–orbit branch). Here k is in the reciprocal axes of the conventional cell. Valleys with a barrier of under 15 meV between them count as one. Where the coupling parts the spins, a valley that is named for a point may lie beside it.", "The highest power factor is sought among the dopings of 10¹⁷ to 10²¹ per cm³ that give the coefficient the carriers' own sign, and leave the Fermi level within 0.5 eV of the gap. At 300, 600 and 900 K it is still rising at one of those limits. At 300 and 600 K its coefficient is under 100 μV/K in size, so the carriers' own conduction of heat would leave a poor thermoelectric."]}, "run_times": {"this_property": ["r²SCAN single point, 2 runs (8 atoms): 20 s (48 k-points) and 30 s (180 k-points) on 4 vCPUs.", "r²SCAN single point with band energies (8 atoms, 5×5×5 k-mesh, bands at 172 k-points): 20 s on 16 vCPUs (AMD EPYC).", "r²SCAN single point with band energies (8 atoms, 5×5×5 k-mesh, bands at 10 k-points): 22 s on 4 vCPUs (AMD EPYC).", "r²SCAN+SOC single point with band energies, 4 runs (8 atoms, 100 k-points): from 34 s (bands at 18 k-points) to 1.8 min (bands at 210 k-points) on 16 vCPUs (AMD EPYC), summing to 4.7 min.", "BoltzTraP2, band interpolation and Boltzmann transport (8 atoms, 10 bands, 392 irreducible k-points): 25 s on 4 vCPUs (AMD EPYC).", "BoltzTraP2, band interpolation and search for valleys (8 atoms, 10 bands, 392 irreducible k-points): 20 s on 4 vCPUs (AMD EPYC).", "Together these used 89 vCPU-minutes."]}}